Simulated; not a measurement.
{"formula": "TlBeCrTe3", "space_group": "P2_1/m", "property": "refractive index and optical absorption", "method": {"name": "r²SCAN+rVV10 by independent particles, moved to HSE06's gap, without excitons, local fields, phonons or spin–orbit coupling", "program": "dft", "known_error": "We have no test on magnets, and in our tests on 54 other crystals with direct gaps over 1.2 eV, it missed the refractive index measured below the gap by 3% on average."}, "notes": ["In a magnet one shift for all transitions is crude, and those within an ion's own shell, which colour many such crystals, are missing. With Tl, spin–orbit coupling could lower the edge by anything from almost nothing to about 1.2 eV, and no value from this spectrum is corrected for that. If p, d or f levels of Tl and Te form a band edge, spin–orbit coupling mixes them, which can brighten a weak or forbidden transition, though not one that parity forbids, and can shrink the spread between polarisations.", "Spin–orbit coupling, which is left out, may change the gap and this spectrum.", "HSE06 can open a false gap in a magnetic chalcogenide, pnictide or intermetallic compound of V, Cr, Fe, Co or Ni that is really a metal, or make a real gap far too wide: in one of our tests three times the measured one.", "The onsets share the error of HSE06's gap. In our tests on 44 magnetic insulators of 3d metals, HSE06 missed the measured gap, mostly an edge of absorption, by 0.7 eV on average, and was usually too wide.", "The remaining notes are on the crystal's structure and ground state.", "Without a U, the gap in r²SCAN+rVV10 of a compound with moments on an open d shell can be several times too narrow.", "With spin–orbit coupling a gap in r²SCAN+rVV10 is usually too narrow, so it needn't be nearer the real one than the gap without.", "r²SCAN+rVV10 can choose the wrong magnetic order, or give one to a crystal that really has none."], "caution": "The crystal's structure or ground state is in some doubt; see the notes after the results.", "structure": {"cell": {"a": 8.306, "b": 4.008, "c": 10.822, "beta": 113.79}, "sites": [["Tl", "2e", 0.0202, 0.25, 0.2925], ["Be", "2e", 0.5259, 0.25, 0.6008], ["Cr", "2e", 0.4708, 0.25, 0.1511], ["Te", "2e", 0.3206, 0.25, 0.8778], ["Te", "2e", 0.669, 0.25, 0.4352], ["Te", "2e", 0.7478, 0.25, 0.8296]], "relaxed_in": "r²SCAN+rVV10", "starting_structure": "a calculated one from the Alexandria database"}, "values": {"refractive_index_at_long_wavelengths": 3.4, "electronic_permittivity": 11.6, "refractive_index_at_589_nm": 3.62, "refractive_index_at_589_nm_by_polarisation": {"at 10° from c": 3.65, "along b": 3.5, "nearly perpendicular to the bc plane": 3.75}, "birefringence_at_long_wavelengths": 0.271, "birefringence_at_589_nm": 0.252, "abbe_number": null, "onset_of_direct_absorption_at_1_per_μm_eV": 1.21, "onset_above_band_gap_eV": 0.34, "onset_of_direct_absorption_at_10_per_μm_eV": 1.53, "direct_absorption_at_589_nm_per_μm": 29, "efficiency_of_an_ideal_solar_cell_0.5_μm_thick_by_direct_absorption_percent": 20.6}, "ground_state": {"method": "r²SCAN+rVV10", "program": "dft", "energy_above_hull_meV_per_atom": 58, "magnetic_order": "antiferromagnetic"}, "notes_on_the_results": {"notes": ["Every transition is moved up by 0.26 eV, which makes the least direct gap 1.20 eV, as in HSE06. The band gap in HSE06 is 0.87 eV, and without phonons nothing is absorbed between the two.", "The transition across r²SCAN+rVV10's least direct gap is weak: its Kane energy 2|p|²/m is 0.65 eV, as a mean over polarisations. The first transition at that point whose mean Kane energy is 1 eV or more lies 0.86 eV higher.", "Some polarisation reaches 1 per μm at 1.20 eV, and at 1.35 eV all of them do, a spread of 0.16 eV. The first polarisation lies along b and the last at 41° from c, 90° apart.", "Up to 8 eV, the mean ε₂, smoothed by 0.1 eV, has peaks of 10 at 2.9 eV and 12 at 4.5 eV.", "Light of 589 nm lies above the direct gap, so the index there is the real part of a complex one, which we haven't tested and which can change fast with the wavelength. The mean index doesn't rise from 656 nm to 486, where it is 3.70 and 3.39, so it has no Abbe number.", "Sunlight (AM1.5G) offers 52.1 mA/cm² above the band gap of 0.87 eV, of which a film 500 nm thick on a mirror, with no reflection at its front, absorbs 39.1 by direct transitions. With only the radiative loss of a perfect absorber with that gap, a film's efficiency would be 20.6%.", "The remaining notes are on the crystal's structure and ground state.", "The ground state's band edges weren't searched for again with spin–orbit coupling, so its gap with that may be too wide."]}, "run_times": {"this_property": ["HSE06 single point with band energies, 2 runs (24 atoms, 15 k-points, bands at 10 k-points, spin-polarised): 56 to 72 s each on 32 vCPUs (AMD EPYC).", "PBEsol+U single point, 6 runs (24 atoms, 6 k-points, spin-polarised): 15 to 25 s each on 4 vCPUs, summing to 1.8 min.", "PBEsol+U search for the lowest filling of the orbitals (24 atoms, 6 k-points, spin-polarised, light settings): 22 s on 4 vCPUs (AMD EPYC).", "r²SCAN+rVV10 single point with independent-particle optics (24 atoms, 60 k-points, 30-point k-mesh for the optics, 292 bands, k·p interpolation between the k-points, spin-polarised): 3.5 min on 16 vCPUs (Intel Xeon).", "r²SCAN+rVV10 single point with independent-particle optics (24 atoms, 60 k-points, 1 k-point for the optics, 57 empty bands, spin-polarised): 2.1 min on 16 vCPUs (Intel Xeon).", "Together these used 2.8 vCPU-hours."]}}